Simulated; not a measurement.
{"formula": "Ti2MnNiPd2Al2", "space_group": "P-4m2", "property": "relaxed structure and formation energy", "method": {"name": "r²SCAN", "program": "dft", "known_error": "On alloys and other crystals with few anions or none in our tests, it missed measured formation enthalpies by 0.05 eV per atom and volumes by 1.5% on average. Its competing phases and elements may have used any of our builds. Put on one zero, their energies agreed within 0.13 meV per atom in nine of ten, but about one magnetic run in fifty ended in another state."}, "notes": ["A learned potential took the relaxation's first steps, and DFT finished it. No distortion of lower symmetry was looked for, except any that an order of spins or orbitals brings, so the crystal may be unstable against one.", "The hull is built from a list of measured and predicted phases of these elements, in the same method. Most of those were relaxed by a learned potential and then loosely by DFT, which in a few left the potential's cell as it was.", "In our tests the cohesive energies of 22 transition metals missed by 0.4 eV per atom on average, and a compound carries its elements' errors in proportion.", "The states at the Fermi level are averaged over about 0.1 eV.", "A label such as Pd1 counts that element's sites, in the structure's order.", "Our list of phases has no other structure of this formula, so none was compared."], "structure": {"cell": {"a": 4.247, "c": 6.069}, "sites": [["Ti", "2g", 0, 0.5, 0.2487], ["Mn", "1a", 0, 0, 0], ["Ni", "1c", 0.5, 0.5, 0.5], ["Pd", "1b", 0.5, 0.5, 0], ["Pd", "1d", 0, 0, 0.5], ["Al", "2g", 0, 0.5, 0.7495]], "relaxed_in": "r²SCAN", "before_relaxation": {"source": "a calculated one from the Open Quantum Materials Database", "space_group": "P-4m2", "cell": {"a": 4.28, "c": 6.073}, "sites": [["Ti", "2g", 0, 0.5, 0.2481], ["Mn", "1a", 0, 0, 0], ["Ni", "1c", 0.5, 0.5, 0.5], ["Pd", "1b", 0.5, 0.5, 0], ["Pd", "1d", 0, 0, 0.5], ["Al", "2g", 0, 0.5, 0.7498]]}}, "values": {"formation_energy_eV_per_atom": -0.58, "energy_above_hull_meV_per_atom": 48, "cohesive_energy_eV_per_atom": 4.66, "band_gap_eV": 0.0, "states_at_fermi_level_per_eV_per_atom": 0.46, "unenhanced_sommerfeld_coefficient_mJ_per_K2_per_mol_of_atoms": 1.09, "density_g_per_cm3": 7.22, "volume_Å3_per_atom": 13.68, "magnetic_order": "none", "dimensions_of_bonding": 3, "is_polar": false, "nearest_neighbours_Å": {"Ni–Al": 2.61, "Pd–Al": 2.61, "Ti–Mn": 2.61, "Ti–Pd": 2.61}, "neighbours": {"Ti": "2 Mn at 2.61 Å, 4 Pd at 2.61 Å, 2 Ni at 2.61 Å and 6 Al (4 at 3.00, 1 at 3.03 and 1 at 3.04 Å)", "Mn": "4 Ti at 2.61 Å, 4 Al at 2.61 Å and 6 Pd (4 at 3.00 and 2 at 3.03 Å)", "Ni": "4 Al at 2.61 Å, 4 Ti at 2.61 Å and 6 Pd (4 at 3.00 and 2 at 3.03 Å)", "Pd1": "4 Ti at 2.61 Å, 4 Al at 2.61 Å, 4 Mn at 3.00 Å and 2 Ni at 3.03 Å", "Pd2": "4 Al at 2.61 Å, 4 Ti at 2.61 Å, 4 Ni at 3.00 Å and 2 Mn at 3.03 Å", "Al": "2 Ni at 2.61 Å, 4 Pd at 2.61 Å, 2 Mn at 2.61 Å and 6 Ti (4 at 3.00, 1 at 3.03 and 1 at 3.04 Å)"}, "lowest_mixture_of_other_formulas": [{"formula": "Ti2MnAl", "space_group": "F-43m", "share_of_atoms": 0.25, "formation_energy_eV_per_atom": -0.368, "structure_is_from": "the Materials Project"}, {"formula": "Ni2TiAl", "space_group": "Fm-3m", "share_of_atoms": 0.25, "formation_energy_eV_per_atom": -0.636, "structure_is_from": "the Materials Project"}, {"formula": "Pd2TiAl", "space_group": "Fm-3m", "share_of_atoms": 0.25, "formation_energy_eV_per_atom": -0.774, "structure_is_from": "the Materials Project"}, {"formula": "PdAl", "space_group": "P2_13", "share_of_atoms": 0.125, "formation_energy_eV_per_atom": -0.926, "structure_is_from": "the Materials Project"}, {"formula": "MnPd", "space_group": "P4/mmm", "share_of_atoms": 0.125, "formation_energy_eV_per_atom": -0.544, "structure_is_from": "the Materials Project"}], "energy_above_that_mixture_meV_per_atom": 48}, "notes_on_the_results": {"notes": ["The formation energy is relative to ω-Ti (lower in r²SCAN than its usual form), antiferromagnetic δ-Mn (lower in r²SCAN than its usual form), ferromagnetic fcc Ni, fcc Pd (ferromagnetic in r²SCAN, unlike the real metal; the moments lower that metal by about 10 meV per Pd atom) and fcc Al.", "This is the lowest state found from six collinear starts. With the two compared states relaxed and with the full k-points, this state lies 88 meV per Mn below the state whose large Mn spins are parallel."]}, "run_times": {"relaxation_and_ground_state": ["The learned potential PET-OMat, first guess at the structure, which DFT may not use (8 atoms): 11 s on 4 vCPUs (AMD EPYC).", "r²SCAN single point, 14 runs: from 12 s (8 atoms, 392 k-points, light settings) to 49 s (16 atoms, 200 k-points, spin-polarised, light settings) on 4 vCPUs, summing to 6.2 min.", "r²SCAN single point, 10 runs (16 atoms, spin-polarised): from 14 s (200 k-points, light settings) to 33 s (196 k-points, light settings) on 16 vCPUs (AMD EPYC), summing to 3.8 min.", "r²SCAN relaxation (8 atoms, 360 k-points, 5 steps): 21 s on 4 vCPUs (AMD EPYC).", "r²SCAN relaxation, 3 runs (spin-polarised, 7 steps): from 16 s (8 atoms, 294 k-points) to 32 s (16 atoms, 147 k-points) on 16 vCPUs, summing to 74 s.", "r²SCAN single point, 3 runs (8 atoms, spin-polarised, light settings): from 93 s (400 k-points) to 1.8 min (384 k-points) on 4 vCPUs (AMD EPYC), summing to 5.1 min.", "r²SCAN single point with band energies (8 atoms, 392 k-points, bands at 193 k-points): 19 s on 4 vCPUs (AMD EPYC).", "Together these used 2.2 vCPU-hours."]}}